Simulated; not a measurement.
{"formula": "Sc3Se2S", "space_group": "Immm", "property": "Bader charges", "method": {"name": "r²SCAN, with Bader's analysis of the density", "program": "our DFT code", "known_error": "In our tests on over 100 crystals, our DFT code's and VASP's mean charges of an element differed by 0.01 e in the median, and by about 0.3 e at most, in perchlorates, where our DFT code's match a calculation with all the electrons."}, "notes": ["A Bader charge is not an oxidation state: in a salt it's usually smaller, and in an alloy it also counts how the atoms share the space.", "Our own script averages the atoms' charges, and gives any maximum of the density on a bond between two like atoms of a non-metal or metalloid to those atoms.", "Electrons between the atoms, as in an electride, count as an atom's unless the density has a maximum there."], "values": {"mean_charges_e": {"Sc": 1.59, "Se": -1.5, "S": -1.77}, "mean_basin_volumes_Å3": {"Sc": 11.3, "Se": 28.9, "S": 25.4}}, "structure": {"cell": {"a": 3.806, "b": 5.341, "c": 11.526}, "sites": [["Sc", "2a", 0, 0, 0], ["Sc", "4i", 0, 0, 0.3548], ["Se", "4j", 0.5, 0, 0.1719], ["S", "2d", 0.5, 0, 0.5]], "relaxed_in": "r²SCAN", "starting_structure": "a calculated one from the Alexandria database"}, "ground_state": {"method": "r²SCAN", "program": "our DFT code", "energy_above_hull_meV_per_atom": 47, "magnetic_order": "none"}, "run_times": {"this_property": ["Our DFT code, r²SCAN single point with Bader charges (6 atoms, 960 k-points): 19 s on 4 vCPUs (AMD EPYC)."]}}